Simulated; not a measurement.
{"material": "amorphous SiO₂/largely crystalline HfO₂ with an oxide layer of 50% Ge and 50% Ho", "family": "dipole layers between amorphous silica and largely crystalline hafnia", "design": {"dopant": "Ho", "codopant": "Ge", "share": 50}, "added_cations_1e14_per_cm2": {"Ge": 3.63, "Ho": 3.63}, "method": "Learned potentials made this structure. NEP89 quenched the two films, and PET-MAD relaxed them, and then, with every mass set to 25 u, melted the middle of the stack at 5000 K, held it at 3200 K for 4.5 ps, cooled it to 1400 K in 9 ps and then to 100 K, and relaxed it. r²SCAN in our DFT code at 500 eV (PAW, Γ point, dipole correction) then relaxed it for up to 12 steps, towards 0.12 eV/Å. Atoms tagged 0 stayed where the potentials put them, and those tagged 2 moved as one body. The undoped stacks' and crystalline oxides' values were calculated beforehand in our DFT code, with the same PAW files. A threshold shift is the vacuum step of a blank, which is the same stack with a layer of HfO₂, less this stack's. The learned potential is poor for open 4f shells, so it melted Y in place of Ho, and only the DFT relaxation tells the two apart. There Ho is trivalent, with its 4f electrons held in the core, so their levels are left out of the gap.", "check_against_measurements": "This method missed its check: for six elements, differences between mean shifts were 0.32 V off, where 0.25 was allowed and predicting no change gives 0.44. That supports a large change's direction, and not its size. The other quantities are unchecked. No measured shift was compared for Ge. No measured shift was compared for Ho.", "limits": "There is no silicon channel, gate metal or fixed charge, and the layer was put at the interface by hand. The potentials have no explicit long-range electrostatics. PET-MAD's energies favour large dipoles more than r²SCAN's do, so it probably exaggerates differences between layers. The slab's free faces can set its gap. The melt's height is fixed by an assumed volume for each oxide, which the added thickness mostly repeats.", "note": "This is one small glass. Its step scatters from glass to glass by 0.6 to 1.2 V, depending on the layer, so only the mean of many is a prediction. A state's shares are as our DFT code divides it among the atoms, and another division would give other shares.", "caution": "Some of these results are doubtful; see the notes after them.", "zero_of_the_shifts": "The blank only adds HfO₂ to HfO₂, which should shift nothing, yet its vacuum step lies 0.26 ± 0.05 V from that of the stack with no layer, for an unknown cause. So the zero of these shifts is unsure by about that much, and those from the blank were mostly more negative than the measured ones. This layer's mean shift is negative from the blank and positive from the stack with no layer, so the calculation doesn't show which way it moves a threshold.", "threshold_shift_of_all_cells_V": {"mean": -0.225, "standard_error": 0.069, "cells": 126, "mean_from_the_stack_with_no_layer": 0.033}, "r2SCAN": {"vacuum_step_hafnia_less_silica_eV": -2.098, "slab_gap_eV": 3.543, "highest_filled_state_shares": {"Si": 0.03, "O": 0.95, "Hf": 0.0, "Ge": 0.0, "Ho": 0.01}, "lowest_empty_state_shares": {"Si": 0.01, "O": 0.47, "Hf": 0.39, "Ge": 0.13, "Ho": 0.01}, "threshold_shift_V": 0.233, "largest_force_left_eV_per_angstrom": 0.083, "dopants": {"Ge": {"effective_coordination_number": 4.1, "oxygen_bond_angstrom": 1.784, "share_of_its_oxygens_on_Si": 0.2, "share_of_its_oxygens_on_Hf": 0.53}, "Ho": {"effective_coordination_number": 5.27, "oxygen_bond_angstrom": 2.24, "share_of_its_oxygens_on_Si": 0.41, "share_of_its_oxygens_on_Hf": 0.45}}, "Si_O_Si_bridges": 43, "oxygens_on_one_Si": 10, "O_O_bonds": 0}, "structure_from_the_learned_potentials": {"cell_angstrom": [10.5, 10.5, 29.0], "elements": "Si O O O O Si O Si O O O O O O O O Si O O O O Si Si O Si Si Si Si O O O O O O O O O Si O O O Si Si O O O Si O Si Si Si Si O O Si O O O O O O O Si Si O O Si Si O Si O O O O O O O Hf O O O O O O Hf Hf Hf Hf Hf Hf Hf O O Hf Hf Hf Hf Hf Hf Hf Hf Hf Hf O O O O O Hf O O O Hf O O Hf O O O O O O O O O O O O O Hf O O Hf O O O O O Hf O O O O O Ge O O O O O Ho O O O Ge O Ho O O O Ge Ho O O Ge Ho", "tags": "0000011001100101111111111000100010000001101111100111010010010100111111102211121211121211122221211111122122122111212211122212221222112222111221121111111111111111111111", "positions_angstrom": [[9.438, 1.567, 7.321], [3.667, 6.087, 7.48], [10.252, 8.343, 5.7], [7.912, 2.169, 7.474], [0.241, 3.894, 8.602], [1.04, 7.139, 11.32], [10.347, 3.864, 14.005], [0.986, 3.529, 7.228], [6.335, 0.138, 7.235], [6.12, 2.823, 12.493], [5.885, 9.584, 9.727], [3.45, 8.221, 9.004], [4.907, 9.695, 5.343], [1.87, 2.009, 10.432], [9.073, 8.654, 8.2], [0.277, 2.122, 18.852], [0.095, 2.413, 14.89], [6.981, 0.633, 11.411], [1.165, 5.824, 10.356], [0.23, 6.873, 12.736], [2.545, 7.688, 11.666], [6.205, 8.101, 10.305], [7.256, 1.744, 12.601], [1.272, 2.742, 15.958], [10.362, 5.05, 9.722], [6.342, 1.71, 7.59], [2.511, 9.424, 8.413], [1.383, 8.343, 5.904], [7.619, 0.175, 17.92], [2.467, 2.821, 7.351], [5.47, 8.047, 7.284], [5.261, 2.635, 6.774], [0.306, 9.331, 13.394], [9.355, 0.16, 6.54], [1.267, 4.969, 6.554], [10.402, 2.577, 6.465], [9.43, 6.233, 8.94], [3.481, 10.419, 5.755], [10.253, 1.352, 8.715], [1.674, 10.19, 9.5], [5.523, 6.838, 9.502], [2.72, 5.62, 6.234], [2.964, 1.511, 11.594], [9.712, 4.419, 11.12], [5.973, 1.733, 9.166], [5.418, 8.115, 11.773], [0.719, 0.205, 12.698], [7.583, 8.795, 5.955], [6.082, 9.27, 6.42], [5.772, 0.611, 10.314], [4.02, 7.265, 12.258], [9.203, 7.738, 9.516], [2.229, 6.995, 5.47], [10.415, 0.486, 11.284], [9.071, 9.065, 6.611], [2.196, 9.582, 5.185], [2.583, 9.86, 16.034], [1.453, 8.596, 7.51], [3.56, 4.339, 5.567], [7.795, 7.854, 10.328], [3.37, 10.364, 7.396], [10.486, 8.1, 10.474], [4.518, 7.212, 8.292], [3.714, 2.834, 6.254], [8.371, 8.362, 13.001], [8.687, 2.522, 12.522], [9.838, 8.049, 13.528], [9.298, 4.008, 12.662], [0.494, 1.366, 13.767], [0.735, 0.938, 9.949], [4.32, 0.875, 10.946], [3.457, 1.497, 5.324], [0.234, 9.841, 21.788], [3.738, 2.067, 21.997], [0.54, 9.604, 18.168], [0.811, 4.426, 17.818], [5.888, 0.737, 19.798], [7.237, 0.595, 23.377], [6.064, 3.386, 19.852], [7.233, 9.841, 21.79], [3.495, 4.128, 18.196], [5.342, 6.033, 20.073], [2.025, 3.513, 20.191], [5.485, 7.002, 23.808], [7.147, 5.084, 19.735], [3.736, 0.594, 23.376], [7.592, 0.872, 16.004], [7.491, 9.518, 19.505], [2.141, 8.446, 17.423], [1.985, 8.432, 22.273], [8.986, 3.186, 22.293], [8.984, 4.56, 23.762], [1.987, 1.745, 23.812], [0.156, 7.399, 19.542], [5.486, 8.432, 22.273], [0.419, 0.272, 19.702], [2.031, 2.667, 17.886], [7.429, 1.945, 19.196], [5.363, 7.296, 18.326], [3.304, 5.294, 19.786], [4.104, 10.422, 19.826], [7.235, 5.852, 23.387], [3.735, 5.852, 23.387], [5.602, 8.663, 20.002], [8.985, 7.001, 23.808], [5.484, 9.806, 23.74], [7.458, 7.956, 17.905], [1.983, 4.56, 23.762], [5.486, 3.184, 22.294], [3.359, 6.99, 18.531], [6.99, 2.476, 17.302], [2.463, 0.94, 19.382], [0.235, 5.851, 23.386], [2.169, 7.11, 15.799], [3.733, 4.592, 21.808], [0.236, 0.595, 23.376], [8.847, 0.594, 20.003], [9.2, 5.818, 19.586], [7.968, 9.366, 15.637], [0.234, 4.593, 21.806], [5.485, 4.56, 23.761], [7.236, 4.594, 21.807], [1.767, 8.69, 20.163], [0.236, 2.07, 21.997], [8.988, 9.804, 23.741], [1.984, 7.001, 23.806], [4.094, 9.557, 18.03], [3.736, 7.315, 21.991], [0.234, 7.315, 21.989], [8.986, 8.431, 22.273], [4.833, 7.599, 16.421], [8.706, 3.381, 20.082], [1.987, 3.184, 22.293], [8.986, 1.744, 23.815], [7.235, 7.315, 21.99], [7.237, 2.07, 21.998], [0.481, 7.16, 17.633], [6.312, 5.482, 17.884], [0.099, 4.209, 19.644], [5.488, 1.744, 23.815], [1.986, 9.807, 23.741], [1.418, 5.936, 20.027], [9.057, 8.473, 20.197], [3.731, 9.84, 21.788], [8.211, 7.68, 16.191], [6.379, 4.144, 15.013], [9.246, 1.924, 15.641], [6.98, 7.019, 14.99], [8.669, 5.678, 16.278], [3.177, 2.689, 12.622], [4.63, 4.024, 13.288], [9.793, 7.536, 15.117], [2.291, 0.207, 12.326], [4.27, 5.725, 12.108], [3.821, 6.774, 15.294], [3.912, 5.04, 15.25], [0.469, 5.627, 16.024], [8.292, 5.157, 13.255], [5.531, 0.104, 15.634], [4.186, 7.742, 13.84], [7.599, 5.334, 14.868], [6.569, 9.051, 13.826], [7.267, 0.777, 13.92], [3.819, 1.82, 17.033], [4.049, 0.153, 16.5], [5.263, 3.786, 16.912]]}, "structure_after_r2SCAN": {"cell_angstrom": [10.5, 10.5, 29.0], "elements": "Si O O O O Si O Si O O O O O O O O Si O O O O Si Si O Si Si Si Si O O O O O O O O O Si O O O Si Si O O O Si O Si Si Si Si O O Si O O O O O O O Si Si O O Si Si O Si O O O O O O O Hf O O O O O O Hf Hf Hf Hf Hf Hf Hf O O Hf Hf Hf Hf Hf Hf Hf Hf Hf Hf O O O O O Hf O O O Hf O O Hf O O O O O O O O O O O O O Hf O O Hf O O O O O Hf O O O O O Ge O O O O O Ho O O O Ge O Ho O O O Ge Ho O O Ge Ho", "tags": "0000011001100101111111111000100010000001101111100111010010010100111111102211121211121211122221211111122122122111212211122212221222112222111221121111111111111111111111", "positions_angstrom": [[9.438, 1.567, 7.321], [3.667, 6.087, 7.48], [10.252, 8.343, 5.7], [7.912, 2.169, 7.474], [0.241, 3.894, 8.602], [0.926, 7.185, 11.298], [10.147, 3.956, 13.956], [0.986, 3.529, 7.228], [6.335, 0.138, 7.235], [6.04, 2.972, 12.118], [5.877, 9.576, 9.638], [3.45, 8.221, 9.004], [4.907, 9.695, 5.343], [1.85, 2.005, 10.436], [9.073, 8.654, 8.2], [-0.082, 2.253, 18.617], [-0.124, 2.464, 14.783], [6.91, 0.63, 11.337], [1.103, 5.837, 10.393], [0.069, 6.961, 12.7], [2.402, 7.801, 11.581], [6.179, 8.107, 10.251], [7.105, 1.853, 12.425], [1.053, 2.723, 15.845], [10.336, 5.05, 9.706], [6.342, 1.71, 7.59], [2.511, 9.424, 8.413], [1.383, 8.343, 5.904], [7.183, 0.296, 17.704], [2.467, 2.821, 7.351], [5.47, 8.047, 7.284], [5.261, 2.635, 6.774], [0.167, 9.411, 13.391], [9.355, 0.16, 6.54], [1.267, 4.969, 6.554], [10.402, 2.577, 6.465], [9.43, 6.233, 8.94], [3.481, 10.419, 5.755], [10.253, 1.352, 8.715], [1.678, 10.188, 9.503], [5.523, 6.818, 9.482], [2.72, 5.62, 6.234], [2.933, 1.476, 11.585], [9.627, 4.433, 11.064], [5.899, 1.741, 9.142], [5.319, 8.184, 11.673], [0.63, 0.25, 12.668], [7.583, 8.795, 5.955], [6.082, 9.27, 6.42], [5.703, 0.585, 10.246], [3.89, 7.36, 12.098], [9.159, 7.732, 9.495], [2.229, 6.995, 5.47], [10.366, 0.486, 11.233], [9.071, 9.065, 6.611], [2.196, 9.582, 5.185], [2.256, 9.985, 15.747], [1.453, 8.596, 7.51], [3.56, 4.339, 5.567], [7.755, 7.824, 10.299], [3.37, 10.364, 7.396], [10.416, 8.147, 10.44], [4.518, 7.212, 8.292], [3.714, 2.834, 6.254], [8.204, 8.537, 12.868], [8.562, 2.572, 12.457], [9.644, 8.171, 13.423], [9.141, 4.07, 12.581], [0.348, 1.478, 13.636], [0.728, 0.929, 9.933], [4.25, 0.775, 10.91], [3.457, 1.497, 5.324], [-0.136, 9.982, 21.498], [3.369, 2.208, 21.707], [0.174, 9.729, 17.879], [0.482, 4.546, 17.543], [5.489, 0.868, 19.578], [6.867, 0.736, 23.087], [5.677, 3.517, 19.618], [6.863, 9.981, 21.5], [3.187, 4.28, 17.929], [5.001, 6.168, 19.806], [1.678, 3.643, 19.894], [5.115, 7.142, 23.518], [6.798, 5.205, 19.442], [3.367, 0.734, 23.086], [7.287, 1.009, 15.812], [7.115, 9.64, 19.267], [1.802, 8.576, 17.128], [1.616, 8.573, 21.983], [8.616, 3.326, 22.003], [8.614, 4.7, 23.472], [1.617, 1.886, 23.522], [-0.197, 7.523, 19.264], [5.116, 8.572, 21.983], [0.016, 0.394, 19.412], [1.764, 2.762, 17.738], [7.025, 2.072, 18.962], [5.022, 7.416, 18.08], [2.95, 5.443, 19.503], [3.734, 10.532, 19.538], [6.865, 5.992, 23.097], [3.365, 5.993, 23.097], [5.215, 8.8, 19.746], [8.615, 7.141, 23.518], [5.114, 9.947, 23.45], [7.121, 8.053, 17.689], [1.614, 4.7, 23.472], [5.117, 3.324, 22.004], [3.014, 7.137, 18.278], [6.658, 2.623, 17.061], [2.084, 1.048, 19.126], [-0.135, 5.992, 23.096], [1.891, 7.17, 15.547], [3.364, 4.732, 21.518], [-0.134, 0.736, 23.086], [8.46, 0.735, 19.741], [8.848, 5.947, 19.297], [7.664, 9.49, 15.46], [-0.135, 4.734, 21.516], [5.115, 4.7, 23.471], [6.866, 4.734, 21.517], [1.407, 8.817, 19.877], [-0.134, 2.21, 21.707], [8.618, 9.945, 23.451], [1.614, 7.142, 23.516], [3.732, 9.662, 17.75], [3.366, 7.456, 21.701], [-0.135, 7.455, 21.699], [8.616, 8.571, 21.983], [4.533, 7.701, 16.191], [8.321, 3.519, 19.791], [1.618, 3.324, 22.003], [8.617, 1.884, 23.525], [6.865, 7.455, 21.7], [6.868, 2.21, 21.708], [0.169, 7.276, 17.372], [5.948, 5.581, 17.606], [-0.268, 4.329, 19.337], [5.119, 1.885, 23.525], [1.617, 9.947, 23.451], [1.06, 6.058, 19.752], [8.714, 8.628, 19.92], [3.361, 9.981, 21.498], [7.905, 7.8, 16.001], [6.16, 4.204, 14.77], [9.003, 1.977, 15.485], [6.723, 7.126, 14.757], [8.38, 5.781, 16.097], [3.198, 2.638, 12.619], [4.564, 4.128, 13.031], [9.511, 7.659, 15.0], [2.216, 0.216, 12.349], [4.12, 5.823, 11.894], [3.552, 6.852, 15.06], [3.716, 5.128, 14.976], [0.154, 5.751, 15.784], [8.119, 5.237, 13.104], [5.222, 0.202, 15.388], [4.005, 7.839, 13.664], [7.345, 5.441, 14.678], [6.356, 9.208, 13.642], [6.958, 0.953, 13.778], [3.558, 1.908, 16.872], [3.729, 0.268, 16.229], [4.923, 3.909, 16.631]]}, "notes_on_the_results": {"known_limit": "Where our DFT code holds a lanthanide's 4f shell in the core, it uses pslibrary's PAW files with an added f projector. That projector was set by agreement with VASP, so a repeat in VASP isn't wholly independent. "}, "run_times": ["melt and quench of 2 cells with the learned potential PET-MAD, 64 runs (166 atoms): 2,345 to 5,804 s each on 4 vCPUs (AMD EPYC, Intel Xeon).", "r²SCAN relaxation in our DFT code, 127 runs (166 atoms): 104 to 1,293 s each on 16 vCPUs (AMD EPYC, Intel Xeon).", "HSE06 single point in our DFT code, 4 runs (166 atoms): 643 to 992 s each on 16 vCPUs (AMD EPYC)."]}